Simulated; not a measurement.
{"formula": "LuVO4", "space_group": "Cmcm", "property": "Bader charges", "method": {"name": "r²SCAN, with Bader's analysis of the density", "program": "our DFT code", "known_error": "In our tests on over 100 crystals, our DFT code's and VASP's mean charges of an element differed by 0.01 e in the median, and by about 0.3 e at most, in perchlorates, where our DFT code's match a calculation with all the electrons."}, "notes": ["Sites are numbered by element in the order of the structure's list, and are given only where an element's atoms differ by 0.05 e or more.", "A Bader charge is not an oxidation state: in a salt it's usually smaller, and in an alloy it also counts how the atoms share the space.", "Our own script averages the atoms' charges, and gives any maximum of the density on a bond between two like atoms of a non-metal or metalloid to those atoms.", "The remaining notes are on the crystal's structure and ground state.", "In our tests on thirteen oxides of pentavalent V, the gap in r²SCAN was from 13% narrower than the measured one to 30% wider, and more often wider."], "values": {"mean_charges_e": {"Lu": 2.29, "V": 2.28, "O": -1.14}, "charges_of_unlike_sites_e": {"O1": -1.05, "O2": -1.23}, "mean_basin_volumes_Å3": {"Lu": 12.1, "V": 7.6, "O": 16.5}}, "structure": {"cell": {"a": 5.764, "b": 8.593, "c": 6.925}, "sites": [["Lu", "4a", 0, 0, 0], ["V", "4c", 0, 0.3626, 0.25], ["O", "8f", 0, 0.2515, 0.053], ["O", "8g", 0.2439, 0.9746, 0.25]], "relaxed_in": "r²SCAN", "starting_structure": "a calculated one from the Open Quantum Materials Database"}, "ground_state": {"method": "r²SCAN", "program": "our DFT code", "energy_above_hull_meV_per_atom": 77, "magnetic_order": "none"}, "notes_on_the_results": {"notes": ["The remaining notes are on the crystal's structure and ground state.", "The crystal lies 77 meV per atom above another structure of this formula, a measured one (COD 9013518) in space group I4_1/amd."]}, "run_times": {"this_property": ["Our DFT code, r²SCAN single point with Bader charges (12 atoms, 240 k-points): 21 s on 4 vCPUs (AMD EPYC)."]}}